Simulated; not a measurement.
{"formula": "Ti2TaRh5", "space_group": "Pbam", "property": "orbital make-up of the electronic states", "method": {"name": "r²SCAN, with Löwdin's projections of the states", "program": "our DFT code", "known_error": "In our tests on 61 crystals, our DFT code and VASP agreed within 0.05 eV on a centre and 1 point on a share nine times in ten, but another choice of orbitals often changes a share by 10 to 60% of itself, and typically moves a centre by 0.1 eV, or by 0.3 for an early metal's d and 0.7 for a metal's p."}, "notes": ["Our DFT code projects the states on free atoms' orbitals, made orthogonal by Löwdin's method, and our own script averages over energy, so counts and shares are approximate.", "A shell's centre is the mean energy of the middle 80% of its filled states, over all its element's atoms, and its marks are the means around their 10% and 90% points. Its count includes its share of the bonds, so a formally empty shell has one too.", "Energies are from the Fermi level, and states are counted down to −12 eV, or −17 for Ti 3d and Ta 5d. A shell may have gaps between its marks, so its centre is a mean and needn't be a level. Weight in a distant band can pull a mark far out, and the centre too.", "Densities of states are of both spins, and are converged to about 5%, except beside narrow peaks and in dips. Those at the Fermi level are averaged over about 0.1 eV, so beside a steep edge they take in its tail.", "The rest of the states lies in shells that aren't named, such as most elements' outer s, or in no orbital, as between the atoms. Most metals' empty p shells aren't projected on, so their neighbours' counts and shares take in part of that weight.", "These states are calculated without spin–orbit coupling, which would split Ta 5d."], "values": {"filled_shells": {"Ti 3d": {"electrons_per_atom": 2.7, "centre_eV": -2.86, "lower_mark_eV": -5.1, "upper_mark_eV": -0.7}, "Ta 5d": {"electrons_per_atom": 3.7, "centre_eV": -3.84, "lower_mark_eV": -5.4, "upper_mark_eV": -1.3}, "Rh 4d": {"electrons_per_atom": 8.3, "centre_eV": -3.29, "lower_mark_eV": -5.1, "upper_mark_eV": -1.3}}, "states_at_the_fermi_level_per_eV_per_atom": 0.33, "mean_states_per_eV_per_atom_in_ranges_from_the_fermi_level": {"−1.5 to 0 eV": 0.62, "−0.3 to 0 eV": 0.31, "0 to 0.3 eV": 0.61, "0 to 1.5 eV": 1.22}, "shares_at_the_fermi_level_percent": {"Rh 4d": 46, "Ti 3d": 23, "Ta 5d": 14, "the rest": 18}, "states_at_the_fermi_level_per_eV_per_atom_of_its_element": {"Ti 3d": 0.3, "Ta 5d": 0.35, "Rh 4d": 0.24}}, "structure": {"cell": {"a": 5.408, "b": 10.557, "c": 4.144}, "sites": [["Ti", "4g", 0.1622, 0.3539, 0], ["Ta", "2b", 0, 0, 0.5], ["Rh", "2d", 0, 0.5, 0.5], ["Rh", "4g", 0.1909, 0.1077, 0], ["Rh", "4h", 0.1015, 0.7632, 0.5]], "relaxed_in": "r²SCAN", "starting_structure": "a calculated one from the Alexandria database"}, "ground_state": {"method": "r²SCAN", "program": "our DFT code", "energy_above_hull_meV_per_atom": 17, "magnetic_order": "none"}, "notes_on_the_results": {"notes": ["Within 1.5 eV of the Fermi level the density of states, per eV and atom and averaged over about 0.1 eV, is highest (1.78) at +1.15 eV. Within 1.5 eV of the Fermi level it is lowest (0.28) at −0.10 eV."]}, "run_times": {"this_property": ["Our DFT code, r²SCAN single point with density of states (16 atoms, 252 k-points, 1,344-point k-mesh for the density of states): 63 s on 16 vCPUs (AMD EPYC)."]}}